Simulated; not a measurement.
{"formula": "YS", "space_group": "Fm-3m", "property": "the elastic constants, and the bulk, shear and Young's moduli", "method": {"name": "small strains, starting from the crystal as relaxed in vdW-DF-cx", "program": "VASP 6.6.1", "run_in": "vdW-DF-cx", "as_run": ["VASP strained the relaxed crystal, in vdW-DF-cx."], "in_general": "The cell is strained slightly along each independent direction, its atoms are relaxed, and the elastic constants are read from the stresses, in the ground state's own method and magnetic order. The moduli are Hill's means for a dense polycrystal at 0 K. They say how a perfect crystal gives at first, and nothing of when it yields or breaks. Our DFT code, VASP or ABINIT gives the forces and stresses, and our own scripts fit the constants to them. Outside our DFT code they also relax the atoms, and they correct VASP's stress for its cutoff."}, "notes": ["VASP strained the relaxed crystal, in vdW-DF-cx."], "caution": "Some of these results are doubtful; see the notes after them.", "values": {"bulk_modulus_in_GPa": 104, "shear_modulus_in_GPa": 47, "Young's_modulus_in_GPa": 123}, "structure": {"cell": {"a": 5.476}, "sites": [["Y", "4a", 0, 0, 0], ["S", "4b", 0.5, 0.5, 0.5]], "relaxed_in": "vdW-DF-cx", "starting_structure": "a measured one from the Crystallography Open Database"}, "notes_on_the_results": {"notes": ["Elastic constants in GPa (atoms relaxed under strains of about 2%): C₁₁ = 261, C₁₂ = 24.9, C₄₄ = 22.9.", "A polycrystal, by Hill's mean: bulk modulus 104 GPa, shear modulus 47.3 GPa, Young's modulus 123 GPa, Poisson's ratio 0.30. The crystal is so anisotropic that the mean is only a rough guide, since Reuss's and Voigt's bounds put the shear modulus between 33.7 and 60.9 GPa."]}, "run_times": {"this_calculation": ["The learned potential PET-OMat, finite-difference Hessian to precondition DFT's relaxation, 2 runs (2 atoms): 1 s each on 4 vCPUs (AMD EPYC).", "VASP, vdW-DF-cx relaxation in a fixed cell for the elastic constants, 2 runs (2 atoms, 21×21×21 k-mesh, 1 step): 71 s to 1.9 min each on 16 vCPUs (AMD EPYC).", "Together these used 50 vCPU-minutes."]}}